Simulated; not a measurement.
{"formula": "CuNbO3", "space_group": "R-3c", "property": "elastic stiffness", "method": {"name": "r²SCAN, from the stresses under strains of about 1% with the atoms relaxed, at 0 K", "program": "dft", "known_error": "In our tests of r²SCAN on semiconductors and insulators without moments, the bulk modulus was typically 6% from the measured one (167 crystals), and the shear modulus 4%, mostly too high (57). The strained cells have tetrahedra with Blöchl's correction."}, "notes": ["The constants are the independent ones, in Voigt's notation, with x along a and y in the plane of a and b.", "The first three moduli are a polycrystal's, as Hill's means of Reuss's and Voigt's bounds, and they give the sound speeds and the Debye temperature. The hydrostatic bulk modulus is a single crystal's, in the limit of zero pressure. The minimum conductivity is Cahill's estimate of what vibrations alone would carry in the same solid fully disordered, at high temperature, and isn't the crystal's.", "An elastically stable crystal can still have unstable vibrations.", "The remaining notes are on the crystal's structure and ground state.", "r²SCAN binds monovalent Cu in oxides too weakly against divalent Cu and the metal, by about 0.1 eV for each Cu atom in our test against measurement. So it makes Cu₂O unstable against CuO and Cu, though the real one is stable.", "r²SCAN puts Cu's and Ag's filled d levels too high, so such a compound's gap is typically 0.8 to 1.5 eV too narrow, and can close."], "caution": "Some of these results are doubtful; see the notes after them.", "structure": {"cell": {"a": 5.179, "c": 14.231}, "sites": [["Cu", "6a", 0, 0, 0.25], ["Nb", "6b", 0, 0, 0], ["O", "18e", 0.3809, 0, 0.25]], "relaxed_in": "r²SCAN", "starting_structure": "a calculated one from the Open Quantum Materials Database"}, "values": {"bulk_modulus_GPa": 229, "shear_modulus_GPa": 60.5, "young_modulus_GPa": 167, "poisson_ratio": 0.38, "elastically_stable": true, "elastic_constants_GPa": {"C11": 353, "C12": 199, "C13": 172, "C33": 287, "C44": 72.6, "C14": -48.9}, "density_g_per_cm3": 6.16, "hydrostatic_bulk_modulus_GPa": 227, "bulk_modulus_bounds_GPa": [227, 231], "shear_modulus_bounds_GPa": [46.6, 74.5], "universal_anisotropy_index": 3.0, "bulk_over_shear_modulus": 3.78, "young_moduli_along_x_y_z_GPa": [141, 141, 180], "linear_compressibilities_along_x_y_z_per_TPa": [1.16, 1.16, 2.1], "longitudinal_sound_speed_km_per_s": 7.09, "transverse_sound_speed_km_per_s": 3.13, "mean_sound_speed_km_per_s": 3.54, "debye_temperature_K": 473, "minimum_lattice_thermal_conductivity_W_per_m_K": 1.5}, "ground_state": {"method": "r²SCAN", "program": "dft", "energy_above_hull_meV_per_atom": 81, "magnetic_order": "none"}, "notes_on_the_results": {"notes": ["The crystal is so anisotropic that its polycrystal's shear modulus, and what follows from that, is only a rough guide.", "The remaining notes are on the crystal's structure and ground state.", "Another structure of this formula, a measured one (COD 1530352) in space group C2/m, lies 48 meV per atom below the crystal."]}, "run_times": {"this_property": ["r²SCAN relaxation in a fixed cell for the elastic constants, 4 runs (10 atoms, 13×13×13 k-mesh, 4 steps): 27 to 30 s each on 16 vCPUs (AMD EPYC), summing to 1.9 min."]}}